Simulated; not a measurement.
{"formula": "Ba2YCu4O8", "space_group": "Cmmm", "property": "shifts of the vibrations at Γ with pressure", "method": {"name": "harmonic modes at Γ, from force constants by displacements in r²SCAN, in cells with 2% less and more volume, with the shape and atoms relaxed, in the same magnetic order", "program": "The DFT code, with our own scripts for the modes and their slopes", "known_error": "In our only test on a metal, Sb, the slope was nearly twice the measured one, while in 14 insulators without moments, half of 62 measured slopes, all under 10 cm⁻¹ per GPa, were met within 0.4."}, "notes": ["A Grüneisen parameter is −d ln ν/d ln V, and a slope is that times the frequency over the bulk modulus, both at zero pressure and 0 K.", "Under 50 cm⁻¹ neither a Grüneisen parameter nor a slope counts as a value, since a small error in the forces can change them much.", "In our tests, two codes' Grüneisen parameters differed by up to 0.15 for lines above 170 cm⁻¹, and mostly by up to 0.4 for those from 90 to 150, and none under 90 was compared. For a line near 90 cm⁻¹ that pressure softens fast, they were −5.9 and −4.4.", "In our tests on 20 non-magnetic metals in r²SCAN, 1.5 times the k-points along each axis changed the highest line's Grüneisen parameter by 3% or less in 18, and by 10 and 14% in the other two.", "The magnetic order lowers the symmetry, and so splits some lines. Their means are given.", "The k-points can move a metal's low modes far: in our tests a denser mesh raised one by half in one metal, and made a large imaginary one real in another.", "The remaining notes are on the crystal's structure and ground state.", "Without a U, r²SCAN can turn an insulating oxide or halide with moments into a metal.", "r²SCAN can give a metal moments that are too large, or that the real one lacks, and can choose the wrong order."], "caution": "Some of these results are doubtful; see the notes after them.", "values": {"highest_mode_slope_cm-1_per_GPa": 4.3, "highest_mode_gruneisen_parameter": 0.79, "least_gruneisen_parameter_of_modes_from_50_cm-1": 0.54, "modes": [{"frequency_cm-1": 46, "symmetry": "B3g", "allowed_in": "Raman", "gruneisen_parameter": null, "slope_cm-1_per_GPa": null, "kinetic_energy_and_motion": "Ba 70%, Cu 18%"}, {"frequency_cm-1": 68, "symmetry": "B1u", "allowed_in": "infrared", "gruneisen_parameter": 3.0, "slope_cm-1_per_GPa": 1.8, "kinetic_energy_and_motion": "Cu 50%, O 26%, Y 22%"}, {"frequency_cm-1": 69, "symmetry": "B1g", "allowed_in": "Raman", "gruneisen_parameter": 1.4, "slope_cm-1_per_GPa": 0.8, "kinetic_energy_and_motion": "Ba 83%"}, {"frequency_cm-1": 73, "symmetry": "B3u", "allowed_in": "infrared", "gruneisen_parameter": 1.8, "slope_cm-1_per_GPa": 1.2, "kinetic_energy_and_motion": "Cu 38%, Y 31%, O 18%"}, {"frequency_cm-1": 92, "symmetry": "B1u", "allowed_in": "infrared", "gruneisen_parameter": 3.5, "slope_cm-1_per_GPa": 2.9, "kinetic_energy_and_motion": "Ba 51%, O 20%, Cu 18%"}, {"frequency_cm-1": 100, "symmetry": "Ag", "allowed_in": "Raman", "gruneisen_parameter": 2.5, "slope_cm-1_per_GPa": 2.2, "kinetic_energy_and_motion": "Ba 86%"}, {"frequency_cm-1": 102, "symmetry": "B2u", "allowed_in": "infrared", "gruneisen_parameter": 6.5, "slope_cm-1_per_GPa": 6.0, "kinetic_energy_and_motion": "Cu 69%, O 21%"}, {"frequency_cm-1": 117, "symmetry": "B3u", "allowed_in": "infrared", "gruneisen_parameter": 1.9, "slope_cm-1_per_GPa": 2.0, "kinetic_energy_and_motion": "Ba 47%, Cu 40%"}, {"frequency_cm-1": 128, "symmetry": "B2u", "allowed_in": "infrared", "gruneisen_parameter": 2.7, "slope_cm-1_per_GPa": 3.1, "kinetic_energy_and_motion": "Ba 58%, Cu 28%"}, {"frequency_cm-1": 135, "symmetry": "B3g", "allowed_in": "Raman", "gruneisen_parameter": 1.0, "slope_cm-1_per_GPa": 1.2, "kinetic_energy_and_motion": "Cu 84%"}, {"frequency_cm-1": 137, "symmetry": "B1g", "allowed_in": "Raman", "gruneisen_parameter": 1.4, "slope_cm-1_per_GPa": 1.7, "kinetic_energy_and_motion": "Cu 66%, O 23%"}, {"frequency_cm-1": 138, "symmetry": "B3g", "allowed_in": "Raman", "gruneisen_parameter": 1.6, "slope_cm-1_per_GPa": 2.0, "kinetic_energy_and_motion": "Cu 62%, Ba 20%, O 18%"}, {"frequency_cm-1": 140, "symmetry": "Ag", "allowed_in": "Raman", "gruneisen_parameter": 2.6, "slope_cm-1_per_GPa": 3.2, "kinetic_energy_and_motion": "Cu 86%"}, {"frequency_cm-1": 170, "symmetry": "B3g", "allowed_in": "Raman", "gruneisen_parameter": 1.57, "slope_cm-1_per_GPa": 2.4, "kinetic_energy_and_motion": "O 98%"}, {"frequency_cm-1": 177, "symmetry": "B3u", "allowed_in": "infrared", "gruneisen_parameter": 1.21, "slope_cm-1_per_GPa": 1.9, "kinetic_energy_and_motion": "Y 54%, Cu 35%"}, {"frequency_cm-1": 177, "symmetry": "B1u", "allowed_in": "infrared", "gruneisen_parameter": 1.63, "slope_cm-1_per_GPa": 2.6, "kinetic_energy_and_motion": "Y 53%, Cu 34%"}, {"frequency_cm-1": 189, "symmetry": "B2u", "allowed_in": "infrared", "gruneisen_parameter": 0.75, "slope_cm-1_per_GPa": 1.3, "kinetic_energy_and_motion": "Y 63%, Cu 28%"}, {"frequency_cm-1": 193, "symmetry": "B1u", "allowed_in": "infrared", "gruneisen_parameter": 1.86, "slope_cm-1_per_GPa": 3.2, "kinetic_energy_and_motion": "O 77%, Cu 15%"}, {"frequency_cm-1": 197, "symmetry": "B2u", "allowed_in": "infrared", "gruneisen_parameter": 2.26, "slope_cm-1_per_GPa": 4.0, "kinetic_energy_and_motion": "O 99%"}, {"frequency_cm-1": 207, "symmetry": "B1g", "allowed_in": "Raman", "gruneisen_parameter": 1.07, "slope_cm-1_per_GPa": 2.0, "kinetic_energy_and_motion": "Cu 67%, O 28%"}, {"frequency_cm-1": 236, "symmetry": "Ag", "allowed_in": "Raman", "gruneisen_parameter": 0.81, "slope_cm-1_per_GPa": 1.7, "kinetic_energy_and_motion": "Cu 72%, O 27%"}, {"frequency_cm-1": 248, "symmetry": "B3g", "allowed_in": "Raman", "gruneisen_parameter": 1.31, "slope_cm-1_per_GPa": 2.9, "kinetic_energy_and_motion": "O 86%"}, {"frequency_cm-1": 281, "symmetry": "B1u", "allowed_in": "infrared", "gruneisen_parameter": 0.54, "slope_cm-1_per_GPa": 1.4, "kinetic_energy_and_motion": "O 78%, Cu 21%"}, {"frequency_cm-1": 306, "symmetry": "B3u", "allowed_in": "infrared", "gruneisen_parameter": 1.4, "slope_cm-1_per_GPa": 3.8, "kinetic_energy_and_motion": "O 95%"}, {"frequency_cm-1": 314, "symmetry": "B2u", "allowed_in": "infrared", "gruneisen_parameter": 0.79, "slope_cm-1_per_GPa": 2.2, "kinetic_energy_and_motion": "O 75%, Y 16%"}, {"frequency_cm-1": 319, "symmetry": "B1g", "allowed_in": "Raman", "gruneisen_parameter": 1.09, "slope_cm-1_per_GPa": 3.1, "kinetic_energy_and_motion": "O 77%, Cu 22%"}, {"frequency_cm-1": 338, "symmetry": "Ag", "allowed_in": "Raman", "gruneisen_parameter": 1.14, "slope_cm-1_per_GPa": 3.5, "kinetic_energy_and_motion": "O 100%"}, {"frequency_cm-1": 340, "symmetry": "B3u", "allowed_in": "infrared", "gruneisen_parameter": 0.96, "slope_cm-1_per_GPa": 2.9, "kinetic_energy_and_motion": "O 82%, Cu 17%"}, {"frequency_cm-1": 341, "symmetry": "B1u", "allowed_in": "infrared", "gruneisen_parameter": 1.62, "slope_cm-1_per_GPa": 4.9, "kinetic_energy_and_motion": "O 82%, Cu 17%"}, {"frequency_cm-1": 365, "symmetry": "B1g", "allowed_in": "Raman", "gruneisen_parameter": 0.89, "slope_cm-1_per_GPa": 2.9, "kinetic_energy_and_motion": "O 86%"}, {"frequency_cm-1": 366, "symmetry": "B3g", "allowed_in": "Raman", "gruneisen_parameter": 1.63, "slope_cm-1_per_GPa": 5.4, "kinetic_energy_and_motion": "O 86%"}, {"frequency_cm-1": 413, "symmetry": "Ag", "allowed_in": "Raman", "gruneisen_parameter": 0.89, "slope_cm-1_per_GPa": 3.3, "kinetic_energy_and_motion": "O 98%"}, {"frequency_cm-1": 495, "symmetry": "Ag", "allowed_in": "Raman", "gruneisen_parameter": 0.93, "slope_cm-1_per_GPa": 4.1, "kinetic_energy_and_motion": "O 100%; stretches Cu–O"}, {"frequency_cm-1": 510, "symmetry": "B2u", "allowed_in": "infrared", "gruneisen_parameter": 0.93, "slope_cm-1_per_GPa": 4.2, "kinetic_energy_and_motion": "O 99%; stretches Cu–O"}, {"frequency_cm-1": 510, "symmetry": "B3u", "allowed_in": "infrared", "gruneisen_parameter": 1.24, "slope_cm-1_per_GPa": 5.7, "kinetic_energy_and_motion": "O 78%, Cu 22%; stretches Cu–O"}, {"frequency_cm-1": 558, "symmetry": "B1g", "allowed_in": "Raman", "gruneisen_parameter": 0.81, "slope_cm-1_per_GPa": 4.1, "kinetic_energy_and_motion": "O 88%; stretches Cu–O"}, {"frequency_cm-1": 559, "symmetry": "B3g", "allowed_in": "Raman", "gruneisen_parameter": 2.0, "slope_cm-1_per_GPa": 10.0, "kinetic_energy_and_motion": "O 88%; stretches Cu–O"}, {"frequency_cm-1": 567, "symmetry": "B3u", "allowed_in": "infrared", "gruneisen_parameter": 0.76, "slope_cm-1_per_GPa": 3.9, "kinetic_energy_and_motion": "O 88%; stretches Cu–O"}, {"frequency_cm-1": 567, "symmetry": "B1u", "allowed_in": "infrared", "gruneisen_parameter": 1.96, "slope_cm-1_per_GPa": 10.0, "kinetic_energy_and_motion": "O 88%; stretches Cu–O"}, {"frequency_cm-1": 579, "symmetry": "B1g", "allowed_in": "Raman", "gruneisen_parameter": 0.79, "slope_cm-1_per_GPa": 4.1, "kinetic_energy_and_motion": "O 91%; stretches Cu–O"}, {"frequency_cm-1": 598, "symmetry": "Ag", "allowed_in": "Raman", "gruneisen_parameter": 0.92, "slope_cm-1_per_GPa": 4.9, "kinetic_energy_and_motion": "O 73%, Cu 27%; stretches Cu–O"}, {"frequency_cm-1": 612, "symmetry": "B2u", "allowed_in": "infrared", "gruneisen_parameter": 0.79, "slope_cm-1_per_GPa": 4.3, "kinetic_energy_and_motion": "O 69%, Cu 31%; stretches Cu–O"}], "bulk_modulus_GPa": 112, "percent_change_of_axes_for_1_percent_of_volume": {"a": 0.1, "b": 0.54, "c": 0.36}}, "measured": ["Measured: bulk modulus 108.4 GPa (powder, synchrotron X-ray diffraction in helium at room temperature).", "Measured: bulk modulus 106 GPa (Birch equation fit to low-pressure data, with B'=39, neutron diffraction under pressure)."], "structure": {"cell": {"a": 3.854, "b": 27.102, "c": 3.857}, "sites": [["Ba", "4i", 0, 0.1352, 0], ["Y", "2a", 0, 0, 0], ["Cu", "4j", 0, 0.2872, 0.5], ["Cu", "4j", 0, 0.4389, 0.5], ["O", "4i", 0, 0.4472, 0], ["O", "4j", 0, 0.0525, 0.5], ["O", "4j", 0, 0.2182, 0.5], ["O", "4j", 0, 0.3543, 0.5]], "relaxed_in": "r²SCAN", "starting_structure": "a measured one from the Crystallography Open Database"}, "ground_state": {"method": "r²SCAN", "program": "dft", "energy_above_hull_meV_per_atom": 0, "magnetic_order": "antiferromagnetic"}, "notes_on_the_results": {"notes": ["If it's really a metal, free electrons largely hide the infrared lines.", "In its harmonic spectrum, by frozen waves, a mode at Γ or on the zone's boundary is too soft, beside the calculation's noise, to be sure of its frequency or that it's real.", "The remaining notes are on the crystal's structure and ground state.", "Learned potentials relaxed some other structures of this formula and put them higher, and DFT didn't calculate them, so one may still be lower."]}, "run_times": {"this_property": ["r²SCAN relaxation in a fixed cell, 9 runs (30 atoms, 243 k-points, spin-polarised): from 1.9 min (3 steps) to 3.4 min (4 steps) on 16 vCPUs (AMD EPYC), summing to 24 min.", "r²SCAN finite-difference Γ-point phonons with their ground state, 3 runs (30 atoms, 243 k-points, spin-polarised): 2.5 to 4.7 h each on 16 vCPUs (AMD EPYC), summing to 12 h.", "Together these used 193 vCPU-hours."]}}